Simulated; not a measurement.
{"formula": "Li2TeS3", "space_group": "P2_1/c", "property": "refractive index and optical absorption", "method": {"name": "r²SCAN by independent particles, moved to HSE06's gap, without excitons, local fields, phonons or spin–orbit coupling", "program": "dft", "known_error": "In our tests on 54 crystals with direct gaps over 1.2 eV, it missed the refractive index measured below the gap by 3% on average, while Abbe numbers were about a quarter too high, and absorption near the edge was often only half the measured."}, "notes": ["Local fields, which are strong in a molecule or a molecular ion, would lower the index most along its bonds, and can halve the birefringence. If p, d or f levels of Te form a band edge, spin–orbit coupling mixes them, which can brighten a weak or forbidden transition, though not one that parity forbids, and can shrink the spread between polarisations.", "The onsets share the error of HSE06's gap. In our tests on 150 semiconductors to which it gave 1 to 4 eV, HSE06 missed the measured gap by 0.3 eV on average, and was up to about 1 eV too narrow in ionic ones.", "Coordinates of k are in the reciprocal axes of the conventional cell.", "The remaining notes are on the crystal's structure and ground state.", "The gap in r²SCAN is typically 20 to 30% too narrow, by our tests."], "caution": "Some of these results are doubtful; see the notes after them.", "values": {"refractive_index_at_long_wavelengths": 2.68, "electronic_permittivity": 7.16, "refractive_index_at_589_nm": 3.18, "refractive_index_at_589_nm_by_polarisation": {"at 17° from c": 2.79, "along b": 3.04, "at 19° from a": 3.64}, "birefringence_at_long_wavelengths": 0.358, "birefringence_at_589_nm": 0.849, "abbe_number": null, "onset_of_direct_absorption_at_1_per_μm_eV": 2.05, "onset_above_band_gap_eV": 0.24, "onset_of_direct_absorption_at_10_per_μm_eV": 2.63, "direct_absorption_at_589_nm_per_μm": 1.3, "efficiency_of_an_ideal_solar_cell_0.5_μm_thick_by_direct_absorption_percent": 20.9}, "structure": {"cell": {"a": 5.434, "b": 11.554, "c": 7.893, "beta": 91.65}, "sites": [["Li", "4e", 0.2357, 0.0862, 0.37], ["Li", "4e", 0.258, 0.7273, 0.3548], ["Te", "4e", 0.2837, 0.0874, 0.8172], ["S", "4e", 0.2294, 0.2445, 0.6238], ["S", "4e", 0.2561, 0.5718, 0.1303], ["S", "4e", 0.2826, 0.599, 0.6368]], "relaxed_in": "r²SCAN", "starting_structure": "a calculated one from the Materials Project"}, "measured": ["The measured optical gap is 1.95 eV, at an unstated temperature, from the optical absorption spectrum, taken here to be of the form with space group P2_1/c (Pompe et al., Inorganic Chemistry, 2015).", "A measured optical gap includes the effect of vibrations, which usually narrow it, by as much as 1 eV in the widest gaps. The exciton's binding lowers it too, and only some calculations include that. It can lie above a calculated one where the gap is indirect or forbidden, or where it is read from a Tauc plot, which depends on the kind of transition that is assumed."], "ground_state": {"method": "r²SCAN", "program": "dft", "energy_above_hull_meV_per_atom": 0, "magnetic_order": "none"}, "notes_on_the_results": {"notes": ["Every transition is moved up by 0.44 eV, which makes the least direct gap 1.84 eV, as in HSE06. The band gap in HSE06 is 1.80 eV, and without phonons nothing is absorbed between the two.", "The transition across r²SCAN's least direct gap, at a point near k = (0.49, 0, −0.1), is weak: its Kane energy 2|p|²/m is 0.30 eV, as a mean over polarisations. The first transition at that point whose mean Kane energy is 1 eV or more lies 0.40 eV higher.", "Some polarisation reaches 1 per μm at 1.87 eV, and at 2.51 eV all of them do, a spread of 0.64 eV. The first polarisation lies at 3° from a and the last along b, 90° apart.", "Up to 9 eV, the mean ε₂, smoothed, has a peak of 11 at 3.6 eV.", "Light of 589 nm lies above the direct gap, so the index there is the real part of a complex one, which we haven't tested and which can change fast with the wavelength. The mean index rises by 0.2098 from 656 to 486 nm, for an Abbe number of 10.4, which doesn't count, since the crystal absorbs at or near those wavelengths.", "Sunlight (AM1.5G) offers 19.5 mA/cm² above the band gap of 1.80 eV, of which a film 500 nm thick on a mirror, with no reflection at its front, absorbs 15.1. With only the radiative loss of a perfect absorber with that gap, a film's efficiency would be 20.9%."]}, "run_times": {"this_property": ["HSE06 single point with band energies (24 atoms, 45 k-points, bands at 6 k-points): 52 s on 32 vCPUs (AMD EPYC).", "r²SCAN single point with independent-particle optics, 2 runs (24 atoms, 36 k-points): 26 s (1 k-point for the optics, 34 empty bands) and 13 min (95 empty bands) on 4 vCPUs (AMD EPYC).", "Together these used 81 vCPU-minutes."]}}